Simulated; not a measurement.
{"formula": "MnS2", "space_group": "Pnnm", "property": "magnetic ground state among collinear orders", "method": {"name": "r²SCAN", "program": "dft", "known_error": "On metals of V to Ni other than oxides and halides in our tests, it told rightly whether a magnet has a net moment or is an antiferromagnet in 82 of 96, made strong magnets' net moments 14% too large on average, and gave moments to 13 of 22 that have no magnetic order. Its competing phases and elements may have used any of our builds. Put on one zero, their energies agreed within 0.13 meV per atom in nine of ten, but about one magnetic run in fifty ended in another state."}, "notes": ["The moments are spins alone, and a site's is that within a sphere whose radius is about 0.4 of its atom's shortest bond.", "The polarisation is averaged over about 0.1 eV.", "Moments that are too large can reverse the polarisation's sign, as they do in iron.", "In our tests r²SCAN made most magnetic metals' net moments too large, a few by over half. A weak moment can be several times too large, and even a large one may not be real.", "Without a U, r²SCAN can turn an insulating sulfide or selenide with moments into a metal, as r²SCAN did GaV₄S₈ in our tests, though most such metals had no gap in HSE06 either.", "r²SCAN's large moments on Mn made several metals' volumes over 5% too large in our tests."], "caution": "Some of these results are doubtful; see the notes after them.", "structure": {"cell": {"a": 5.058, "b": 5.938, "c": 3.481}, "sites": [["Mn", "2a", 0, 0, 0], ["S", "4g", 0.2229, 0.3685, 0]], "relaxed_in": "r²SCAN", "starting_structure": "a calculated one from the Materials Project"}, "values": {"magnetic_order": "ferromagnetic", "kind_of_order_is_decided_in_this_method": true, "net_moment_μB_per_formula_unit": 3.01, "magnetisation_T": 0.67, "site_moments_μB": {"Mn": 3.49, "S": -0.28}, "spin_polarisation_at_fermi_level_percent": 93, "list_of_orders": [{"order": "parallel spins", "energy_meV_per_magnetic_atom": 0}, {"order": "spins opposed in none of the Mn–Mn pairs at 3.48 Å, half at 4.27 Å and none at 5.06 Å", "energy_meV_per_magnetic_atom": 112}, {"order": "spins opposed in none of the Mn–Mn pairs at 3.48 Å, all at 4.27 Å and none at 5.06 Å", "energy_meV_per_magnetic_atom": 133}, {"order": "spins opposed in none of the Mn–Mn pairs at 3.48 Å, half at 4.27 Å and all at 5.06 Å", "energy_meV_per_magnetic_atom": 172}, {"order": "spins opposed in all of the Mn–Mn pairs at 3.48 Å, half at 4.27 Å and none at 5.06 Å", "energy_meV_per_magnetic_atom": 180}]}, "measured": ["Measured on MnS2 (pyrite, Pa-3): ordered moment 5 μB (for Mn).", "Measured on MnS2 (Pa-3): ordered moment 5 μB (for Mn, 4.2 K)."], "ground_state": {"method": "r²SCAN", "program": "dft", "energy_above_hull_meV_per_atom": 160}, "notes_on_the_results": {"notes": ["By their coarse meshes of k-points, the list's energies can be several meV off.", "The crystal lies 160 meV per atom above another structure of this formula, one built by analogy with a form of VS₂, in space group P-3m1.", "This is the lowest state found from 27 collinear starts. The list's distances and energies, per Mn, are from rougher runs with fewer k-points, on one structure close to the final one. With the two compared states relaxed and with the full k-points, the best other state (spins opposed in none of the pairs at 3.48 Å, all at 4.27 Å and none at 5.06 Å) lies 63 meV per Mn higher. The list leaves out further states, from +181 up.", "The best other state has relaxed into a structure that differs from the ground state's by a strain of up to 2.9% and shifts of up to 0.11 Å. A start with parallel spins that is relaxed from there reaches no clearly lower form."]}}